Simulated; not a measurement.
{"formula": "AgPdIrO4", "space_group": "Imma", "property": "orbital make-up of the electronic states", "method": {"name": "r²SCAN, with Löwdin's projections of the states", "program": "our DFT code", "known_error": "In our tests on 61 crystals, our DFT code and VASP agreed within 0.05 eV on a centre and 1 point on a share nine times in ten, but another choice of orbitals often changes a share by 10 to 60% of itself, and typically moves a centre by 0.1 eV, or by 0.3 for an early metal's d and 0.7 for a metal's p."}, "notes": ["Our DFT code projects the states on free atoms' orbitals, made orthogonal by Löwdin's method, and our own script averages over energy, so counts and shares are approximate.", "A shell's centre is the mean energy of the middle 80% of its filled states, over all its element's atoms, and its marks are the means around their 10% and 90% points. Its count includes its share of the bonds, so a formally empty shell has one too.", "What a shell has below the lowest energy that is counted, as in the 2s bands of N, O and F, is left out, so its count can be short.", "Energies are from the Fermi level, and states are counted down to −12 eV. A shell may have gaps between its marks, so its centre is a mean and needn't be a level. Weight in a distant band can pull a mark far out, and the centre too.", "Densities of states are of both spins, and are converged to about 5%, except beside narrow peaks and in dips. Those at the Fermi level are averaged over about 0.1 eV, so beside a steep edge they take in its tail.", "The rest of the states lies in shells that aren't named, such as most elements' outer s, or in no orbital, as between the atoms. Most metals' empty p shells aren't projected on, so their neighbours' counts and shares take in part of that weight.", "These states are calculated without spin–orbit coupling, which would split Ir 5d.", "The remaining notes are on the crystal's structure and ground state.", "Without a U, r²SCAN can turn an insulating oxide or halide with moments into a metal.", "r²SCAN can give a metal moments that are too large, or that the real one lacks, and can choose the wrong order."], "caution": "The crystal's structure or ground state is in some doubt; see the notes after the results.", "values": {"filled_shells": {"Ag 4d": {"electrons_per_atom": 9.8, "centre_eV": -2.52, "lower_mark_eV": -4.5, "upper_mark_eV": -1.2}, "Pd 4d": {"electrons_per_atom": 8.5, "centre_eV": -2.47, "lower_mark_eV": -6.2, "upper_mark_eV": -0.8}, "Ir 5d": {"electrons_per_atom": 6.5, "centre_eV": -3.92, "lower_mark_eV": -7.5, "upper_mark_eV": -0.5}, "O 2p": {"electrons_per_atom": 4.9, "centre_eV": -4.56, "lower_mark_eV": -7.2, "upper_mark_eV": -1.1}}, "states_at_the_fermi_level_per_eV_per_atom": 0.39, "mean_states_per_eV_per_atom_in_ranges_from_the_fermi_level": {"−1.5 to 0 eV": 0.86, "−0.3 to 0 eV": 0.49, "0 to 0.3 eV": 0.54, "0 to 1.5 eV": 0.21}, "shares_at_the_fermi_level_percent": {"O 2p": 36, "Ir 5d": 33, "Pd 4d": 20, "Ag 4d": 6, "the rest": 5}, "states_at_the_fermi_level_per_eV_per_atom_of_its_element": {"Ag 4d": 0.17, "Pd 4d": 0.54, "Ir 5d": 0.91, "O 2p": 0.24}}, "structure": {"cell": {"a": 5.517, "b": 6.111, "c": 10.813}, "sites": [["Ag", "4e", 0, 0.25, 0.6735], ["Pd", "4c", 0.25, 0.25, 0.25], ["Ir", "4a", 0, 0, 0], ["O", "8h", 0, 0.0354, 0.182], ["O", "8i", 0.2192, 0.25, 0.9789]], "relaxed_in": "r²SCAN", "starting_structure": "a calculated one from the Alexandria database"}, "ground_state": {"method": "r²SCAN", "program": "our DFT code", "energy_above_hull_meV_per_atom": 121, "magnetic_order": "antiferromagnetic"}, "notes_on_the_results": {"notes": ["Within 1.5 eV of the Fermi level the density of states, per eV and atom and averaged over about 0.1 eV, is highest (1.32) at −1.25 eV. It stays above half of that from −2.88 to −0.28 eV, which reaches beyond those 1.5 eV. Unaveraged, it is under 0.002, as in a gap or a very light band, from about +0.73 to +1.38 eV.", "The remaining notes are on the crystal's structure and ground state.", "The moments vanish in a run with spin–orbit coupling, so the magnetic order that is given may exist only without it."]}, "run_times": {"this_property": ["Our DFT code, r²SCAN single point with density of states (28 atoms, 168 k-points, 792-point k-mesh for the density of states, spin-polarised): 4.7 min on 16 vCPUs (Intel Xeon)."]}}